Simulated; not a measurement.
{"material": "A free film of polar orthorhombic (Pca2₁) ZrO2 with (011) faces, 8 layers of cations thick, in a 1×2 cell, at its crystal's own lattice, with 1 × (OH⁻ added on the polarisation's positive face and H⁺ added on its negative one) in the cell", "series": ["A free film of polar orthorhombic (Pca2₁) ZrO2 with (011) faces, 8 layers of cations thick, in a 1×2 cell, at its crystal's own lattice. What changes is what cancels the polarisation's bound charge.", "A free film of a compound in the phase polar orthorhombic (Pca2₁) with (011) faces, 8 layers of cations thick, in a 1×2 cell, at its crystal's own lattice, with 1 × (OH⁻ added on the polarisation's positive face and H⁺ added on its negative one) in the cell. What changes is the compound.", "A free film of polar orthorhombic (Pca2₁) ZrO2 with (011) faces, 8 layers of cations thick, in a 1×2 cell, at its crystal's own lattice, with n × (OH⁻ added on the polarisation's positive face and H⁺ added on its negative one) in the cell. What changes is the number n."], "method": "Plane-wave PAW DFT in VASP 6.6.1, with static nuclei and a 600 eV cutoff, on a neutral periodic film of Zr32O65H2 with 14 Å of vacuum and a dipole correction. It was cut from the crystal's r²SCAN+rVV10 structure (indexed on a cell of 5.273, 5.062 and 5.085 Å at 90.0°, 90.0° and 90.0°), with a face of 5.273 × 14.350 Å at 90.0°. Energies are on a 2×1 k-mesh that is shifted off Γ. Levels are on a 2×1 one with Γ, which can miss a band's edge, and so are HSE06's energies, as differences from r²SCAN+rVV10's. One-shot HSE06 is HSE06's energy and levels on r²SCAN+rVV10's orbitals, without self-consistency. There is no vibrational energy, substrate or electrode. The learned potential PET-MAD, with an electrostatic term of ours, relaxed 792 arrangements of a face on 1 cut of the crystal, with the inside held, and then 44 whole films. It also relaxed 6 starts made from the forms that like films take at another thickness or strain, in a smaller cell or in a like compound. With steps from PET-MAD, r²SCAN+rVV10 relaxed 4 structures, and this is the lowest that keeps the phase. The others ended +0.18, +0.26 and +0.35 eV from it. No larger cell was searched, and no other phase unless this film or a like one fell into it. Its cations were cut only as they can be in the face's smallest cell. Every atom was free, with no symmetry. The other functionals' values are single points on that structure and on its crystal's. By our own marks, a film keeps its phase if at most a twentieth of its middle layers' bonds break, as few are new, and as vectors they lie within 0.35 Å of the crystal's on average. A bond that moves by over 1.2 Å counts as broken.", "known_errors": ["We have no measured energy for this sort of ending.", "The crystals' ionisation energies in HSE06, one-shot or self-consistent, against 9 from photoemission on oxides and GaN: 7% off on average (our mark is 10%), and 3 are too large in size; the changes between them are 71% off (mark 50%), and 24 of 27 go the right way. This missed our marks.", "A search with twice the effort, from another seed, found a lower form, by over 0.02 J/m², in 3 of 34 films with an ending or moved ions that keep their phase. The largest gain was 0.09 J/m², or 8% of their mean surface energy.", "The records give the forms so found, but a film with no such start may have missed as much.", "With hydrogen on the faces, the levels depend on which of several nearly tied arrangements is lowest. In 33 of our first 94 watered films with several forms, those within 0.1 eV of each other differed by over 0.5 eV in the vacuum's step, and by up to 1.9 eV, or 30% of an ionisation energy.", "In PBEsol, Quantum ESPRESSO's energies for each area differ from VASP's by 1.1% on average, in 82 of our bare films.", "On average over the 319 of our bare ZrO2 films that had both, one-shot HSE06 differs from self-consistent HSE06 by 0.2% in the energy for each area, +0.05 eV (+0.6%) in the ionisation energy and +0.12 eV (+2.4%) in the gap."], "doubts": ["Some of these results are doubtful; see the notes after them."], "thickness_at_the_crystal's_density_nm": 1.43, "r²SCAN+rVV10_phase": "Of the 162 bonds that its middle has as cut, it has broken 5, and it has made 4 new. As vectors they lie 0.32 Å from the crystal's. The coordination there is 6.3. So it keeps its phase.", "energies": {"about": "The film's energy over that of its crystal and the gases, for the area of its two faces, so it's their mean. The cell takes up 1 H2O, as free molecules at 0 K.", "excess_energy_J_per_m2": {"r²SCAN+rVV10": 1.588, "r²SCAN": 1.345, "PBEsol": 1.257, "LDA": 1.471, "one-shot HSE06": 1.229, "spread_as_percent_of_the_main_value": 23}, "the_compound's_usual_phase": "monoclinic (P2₁/c)", "the_film's_energy_over_that_phase's_crystal_and_the_gases_meV_per_cation": {"r²SCAN+rVV10": 503.6, "r²SCAN": 446.8, "PBEsol": 423.3, "LDA": 474.4, "one-shot HSE06": 425.2}, "its_own_crystal's_part_of_that_meV_per_cation": {"r²SCAN+rVV10": 34.8, "r²SCAN": 50.0, "PBEsol": 52.3, "LDA": 40.1, "one-shot HSE06": 62.4}, "energy_of_the_change_from_the_bare_film_eV": {"for": "each pair of charges", "r²SCAN+rVV10": -3.295, "r²SCAN": -3.264, "PBEsol": -2.989, "LDA": -3.124, "one-shot HSE06": -3.193, "methods_agree_on_the_sign": "yes"}}, "r²SCAN+rVV10_stress": {"about": "The film's stress beyond its crystal's, as the mean of its two faces. It's positive where a face would shrink, and x is along the cell's first axis.", "excess_stress_N_per_m": {"xx": -0.58, "yy": 3.13, "xy": -1.07}}, "r²SCAN+rVV10_polarisation": {"the_crystal's_bound_charge_by_formal_charges": "1.82 e on each face of the cell (39 μC/cm²), positive on the bottom", "opposite_charge_of_the_moved_ions_e": 1, "cations'_mean_shift_against_the_anions_along_x_y_and_the_normal_A": {"in_the_crystal": [0.0, 0.205, -0.204], "in_the_film's_middle": [0.008, 0.119, -0.109]}, "about_that_shift": "The film's is the crystal's, plus the mean change in each middle cation's offset from the centre of the 8 anions that are its nearest in the unstrained crystal.", "that_shift_in_the_middle_along_the_crystal's_as_percent_of_it": 56}, "levels_eV": {"the_top's_vacuum_over_the_bottom's": {"r²SCAN+rVV10": 0.1, "r²SCAN": 0.1, "PBEsol": 0.09, "LDA": 0.09}, "about_the_edges": "Against the vacuum beside each face. The film's own edges are its last filled and first empty levels, wherever in the film they lie. The crystal's edges are those of the bulk, placed by the mean potential at the middle layers' cations, so they leave out surface states and confinement.", "the_film's_own_edges": {"r²SCAN+rVV10": {"top": {"ionisation_energy": 6.52, "electron_affinity": 2.53}, "bottom": {"ionisation_energy": 6.43, "electron_affinity": 2.44}, "gap": 3.98}, "one-shot HSE06": {"top": {"ionisation_energy": 7.27, "electron_affinity": 2.08}, "bottom": {"ionisation_energy": 7.18, "electron_affinity": 1.99}, "gap": 5.2}}, "the_crystal's_edges": {"r²SCAN+rVV10": {"top": {"ionisation_energy": 6.73, "electron_affinity": 2.34}, "bottom": {"ionisation_energy": 6.64, "electron_affinity": 2.25}, "gap": 4.38}, "one-shot HSE06": {"top": {"ionisation_energy": 7.48, "electron_affinity": 1.87}, "bottom": {"ionisation_energy": 7.38, "electron_affinity": 1.78}, "gap": 5.61}}, "change_in_the_crystal's_ionisation_energy_from_the_bare_film_as_the_faces'_mean": {"r²SCAN+rVV10": 0.49, "one-shot HSE06": 0.49, "methods_agree_on_the_sign": "yes"}}, "r²SCAN+rVV10_structure": {"about": "Coordinations are Hoppe's effective ones, with their weighted bond lengths. An anion's charge is Bader's, with its hydrogens'. A face's anions are those down to 1.2 Å under its outer layer of cations.", "space_group_within_0.05_A": "P1", "its_cut_leaves_two_like_faces": false, "the_crystal": {"coordination": 6.8, "bond_A": 2.148, "bader_charge_e": 2.68, "anions": ["8 O on 3 cations at 2.12 Å, -1.33 e", "8 O on 4 cations at 2.19 Å, -1.35 e"]}, "layers_of_cations_from_the_top": {"coordination": [5.3, 6.3, 6.3, 6.3, 6.4, 6.2, 6.5, 5.7], "bond_A": [2.076, 2.139, 2.137, 2.129, 2.138, 2.126, 2.15, 2.108], "bader_charge_e": [2.62, 2.67, 2.67, 2.68, 2.68, 2.67, 2.66, 2.63]}, "spacings_between_them_A": [1.548, 1.968, 1.727, 1.927, 1.634, 2.156, 1.295], "their_changes_from_the_crystal's_percent": [-13.7, 9.7, -3.7, 7.4, -8.9, 20.2, -27.8], "each_face's_anions_and_any_foreign_ones_inside": {"top": ["2 O on 2 cations at 2.01 Å, -1.29 e", "6 O on 3 cations at 2.12 Å, -1.31 e", "1 OH on 1 cation at 1.95 Å, -0.64 e"], "bottom": ["1 O on 2 cations at 2.00 Å, -1.26 e", "7 O on 3 cations at 2.14 Å, -1.31 e", "1 O on 4 cations at 2.21 Å, -1.36 e", "1 OH on 1 cation at 1.95 Å, -0.64 e"]}, "cell_A": [[5.273, 0.0, 0.0], [0.0, 14.35, 0.0], [0.0, 0.0, 31.9]], "fractional_positions": {"H": "0.4669 0.1538 0.7801; 0.0635 0.4289 0.2199", "O": "0.5026 0.1089 0.7588; 0.4770 0.4859 0.7160; 0.2110 0.9694 0.7011; 0.2234 0.7376 0.6984; 0.6891 0.9680 0.6980; 0.7736 0.2734 0.6977; 0.2784 0.2270 0.6959; 0.7008 0.7268 0.6952; 0.1192 0.5930 0.6581; 0.1546 0.3707 0.6496; 0.6865 0.1138 0.6488; 0.1747 0.0974 0.6445; 0.6452 0.5849 0.6395; 0.1660 0.8603 0.6389; 0.6514 0.3881 0.6380; 0.6780 0.8498 0.6367; 0.3221 0.7218 0.5982; 0.3018 0.2378 0.5975; 0.7920 0.2369 0.5889; 0.7935 0.9921 0.5885; 0.2665 0.4930 0.5861; 0.8321 0.7013 0.5852; 0.3096 0.9907 0.5805; 0.7681 0.4831 0.5737; 0.1214 0.8560 0.5406; 0.1448 0.3602 0.5386; 0.1935 0.1258 0.5318; 0.6225 0.8256 0.5299; 0.6917 0.1142 0.5296; 0.2118 0.6183 0.5273; 0.6436 0.3417 0.5255; 0.7119 0.6066 0.5192; 0.2925 0.9847 0.4822; 0.3565 0.4834 0.4813; 0.7950 0.9656 0.4807; 0.2702 0.7426 0.4725; 0.3006 0.2492 0.4710; 0.7933 0.2355 0.4681; 0.7682 0.7336 0.4666; 0.8584 0.4614 0.4665; 0.1493 0.1116 0.4297; 0.1516 0.6102 0.4238; 0.1918 0.8701 0.4203; 0.6358 0.0789 0.4192; 0.6950 0.8630 0.4139; 0.2442 0.3761 0.4124; 0.6598 0.5892 0.4099; 0.7430 0.3575 0.4052; 0.8658 0.1943 0.3677; 0.3378 0.2314 0.3639; 0.3217 0.7389 0.3611; 0.8386 0.9842 0.3609; 0.8191 0.7365 0.3601; 0.3417 0.9856 0.3578; 0.2926 0.5043 0.3542; 0.7879 0.4843 0.3457; 0.1946 0.3618 0.3076; 0.7099 0.3027 0.3073; 0.2812 0.1109 0.3020; 0.8185 0.8626 0.3018; 0.2946 0.8623 0.3002; 0.8054 0.0986 0.2996; 0.8196 0.6280 0.2983; 0.2989 0.6277 0.2956; 0.0166 0.4771 0.2392", "Zr": "0.4325 0.0890 0.6994; 0.4721 0.3523 0.6916; 0.4483 0.6139 0.6909; 0.4403 0.8534 0.6876; 0.9368 0.9818 0.6506; 0.9893 0.2293 0.6493; 0.9597 0.7304 0.6463; 0.9551 0.4822 0.6292; 0.4999 0.1153 0.5885; 0.4438 0.8570 0.5831; 0.4684 0.3605 0.5808; 0.5100 0.6095 0.5762; 0.0049 0.9988 0.5350; 0.9525 0.2397 0.5295; 0.9596 0.7340 0.5252; 0.0194 0.4922 0.5224; 0.4705 0.1158 0.4729; 0.4922 0.8649 0.4688; 0.4757 0.6169 0.4659; 0.5388 0.3639 0.4628; 0.9684 0.9898 0.4245; 0.0444 0.2487 0.4185; 0.0101 0.7471 0.4176; 0.9859 0.4878 0.4050; 0.5618 0.1074 0.3504; 0.5641 0.8649 0.3498; 0.4993 0.3650 0.3492; 0.5578 0.6159 0.3458; 0.0373 0.2263 0.3137; 0.0697 0.9879 0.3109; 0.0687 0.7444 0.3102; 0.0627 0.5091 0.2979"}}, "notes_on_the_results": {"doubts": ["By formal charges, the crystal's polarisation and any moved ions leave over 11 μC/cm² on each face. So its energy and stress include those of the field and the changed polarisation throughout it, and aren't its faces' own.", "The bare film that its change counts from is only metastable, 0.37 J/m² over one that has left the phase, in r²SCAN+rVV10."]}, "run_times": ["a crystal's r²SCAN+rVV10 relaxation in VASP, with steps from PET-MAD, 10 runs (12 to 24 atoms): 274 to 1,537 s each on 16 vCPUs (AMD EPYC, Intel Xeon).", "a search of the faces with the learned potential PET-MAD, 5 runs (48 to 99 atoms): 338 to 974 s each on 16 vCPUs (AMD EPYC, Intel Xeon).", "a film's r²SCAN+rVV10 relaxation in VASP, with steps from PET-MAD, 6 runs (99 atoms): 929 to 2,450 s each on 32 vCPUs (AMD EPYC).", "relaxations with the learned potential PET-MAD, 4 runs (48 to 99 atoms): 53 to 174 s each on 8 vCPUs (AMD EPYC, Intel Xeon).", "a film's single points in VASP, in r²SCAN+rVV10, r²SCAN, PBEsol and the LDA, with Bader's charges by critic2 (99 atoms): 2,664 s on 32 vCPUs (AMD EPYC).", "a film's one-shot HSE06 single point in VASP, after one in r²SCAN+rVV10 (99 atoms): 3,034 s on 32 vCPUs (Intel Xeon).", "a crystal's single points in VASP, in r²SCAN+rVV10, r²SCAN, PBEsol and the LDA, with Bader's charges by critic2, 3 runs (12 to 24 atoms): 179 to 378 s each on 16 vCPUs (AMD EPYC).", "a crystal's one-shot HSE06 single point in VASP, after one in r²SCAN+rVV10 (24 atoms): 203 s on 16 vCPUs (AMD EPYC).", "a crystal's one-shot HSE06 single point in VASP, after one in r²SCAN+rVV10, 3 runs (12 atoms): 171 to 197 s each on 8 vCPUs (AMD EPYC).", "a film's r²SCAN+rVV10 relaxation in VASP, with steps from PET-MAD, 6 runs (48 atoms): 607 to 2,291 s each on 16 vCPUs (AMD EPYC, Intel Xeon).", "a film's single points in VASP, in r²SCAN+rVV10, r²SCAN, PBEsol and the LDA, with Bader's charges by critic2 (48 atoms): 622 s on 16 vCPUs (Intel Xeon).", "a film's one-shot HSE06 single point in VASP, after one in r²SCAN+rVV10 (48 atoms): 748 s on 16 vCPUs (AMD EPYC).", "a film's HSE06 single point in VASP, after one in r²SCAN+rVV10 (48 atoms): 6,086 s on 32 vCPUs (AMD EPYC).", "a crystal's single points in VASP, in r²SCAN+rVV10, r²SCAN, PBEsol and the LDA, with Bader's charges by critic2 (12 atoms): 174 s on 8 vCPUs (AMD EPYC).", "a crystal's HSE06 single point in VASP, after one in r²SCAN+rVV10 (12 atoms): 850 s on 32 vCPUs (AMD EPYC).", "a crystal's r²SCAN+rVV10 relaxation in VASP, with steps from PET-MAD, 2 runs (12 atoms): 330 to 446 s each on 8 vCPUs (Intel Xeon).", "a molecule's r²SCAN+rVV10 relaxation in VASP, and its single points in the other functionals (3 atoms): 457 s on 16 vCPUs (AMD EPYC)."]}